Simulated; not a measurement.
{"step": "SiClF3* → SiF3* + Cl*", "covered_by": "F*, 12 in the cell, or 9.6 a nm²", "face": "tetragonal WSi₂(112)", "about": "Part of a network of reactions for the thermal atomic layer deposition of WSi2 on itself. The slab was cut from the crystal at rev-vdW-DF2's lattice (a = 3.226, c = 7.858 Å), and is 8.4 Å thick, with its lowest 57% of atoms held and Si outermost. In rev-vdW-DF2 it had the lowest surface energy of 19 endings of 9 low-index faces that aren't polar, each in its smallest cell, at chemical potentials midway between those of the film's equilibria with its two neighbouring solids. In rev-vdW-DF2's tests of this slab with Cl, CO and an adatom, a finer k-mesh than the energies' moved an energy of adsorption by up to 0.005 eV (0.3%), a wider cell (where the site was the same) by 0.04 eV (2.4%), and more held layers by 0.09 eV (5.5%), where the percentages are of those energies' mean size. Its outer atoms shift off their symmetric places, in patterns that lie within 0.02 eV a cell of one another. The film is taken to be this form of the crystal, though it may grow in another, or be amorphous.", "method": "Plane-wave PAW DFT in our DFT code. rev-vdW-DF2 made the structures and vibrations, from starts that learned potentials proposed, and r²SCAN+rVV10, optB88-vdW and RPBE are single points on those structures. optB88-vdW is close kin to rev-vdW-DF2, so their agreement shows little. RPBE has no dispersion, so it binds large fragments too weakly, to the slab and to each other. A star marks what is adsorbed. Energies are electronic, with no zero-point energy unless they say so. PET-MAD ran with D3 dispersion. The slab is W24Si60, with its lowest 48 atoms held, in a cell of 1.24 nm² by 27.5 Å, with a dipole correction. Its k-mesh is 2×2 shifted for structures and 3×3 for energies, which are extrapolated from a Gaussian smearing of 0.2 eV. Each energy had a search for lower electronic states. rev-vdW-DF2's also tested for a magnet, and the other methods have spin only where it found one. In a bond or a structure the slab's atoms are marked (s) and the layer's (l), and z is from the slab's highest atom under the layer alone. Atoms count as bonded within 1.22 times the sum of their covalent radii plus 0.1 Å, and hollows of different stacking aren't told apart. Wavenumbers are with the slab held still, so by the reduced mass the stretch of a bond to one of its atoms is too low, by up to about half where that atom is much the lighter. The layer is held still too, so the stretch of a heavy atom's bond to one of its light atoms can be several times too low. The layer's copies are spectators, and whatever the equation names is added to them. Every structure has that same count, which stay whole on the slab but are arranged anew, and its energy is taken against the layer alone, as its own search arranged it, which needn't be the lowest way. What is added can squeeze the spectators into the rest of a small cell, which can cost more than on a wide face at this coverage. Only a metal atom that is added, bare or in a complex, may bond to spectators, and not if one of its ligands is their like. Any other bond to one counts as another species, and so as another step. Whether such a layer would form, or last at a process's temperature, isn't tested here. Each reactant and product is at its lowest found, in a cell of its own with the whole layer. But SiClF3* was sought by landing the free molecule, so a lower form may lie behind a barrier. A path may pass through such a form, and the values still count from the given one.", "the_layer_alone_in_rev-vdW-DF2": {"copies_by_their_bonds": {"F to 1 Si": 9, "F to 1 Si and 1 W": 3}, "it_rebuilds_the_face": "It moves atoms of the slab by up to about 1.4 Å."}, "search": "The learned potential PET-MAD began 18 scans and 40 guesses with the bonds half made, tried tops in 96 further arrangements of the spectators, and refined the lowest. DFT tried 1 of its lowest paths, and a lower one may exist. Moves between sites, of the spectators too, are taken to be faster than the step.", "known_errors": ["Against 15 barriers of small molecules on Ru, Rh, Ir and NiAl, derived from measurements (three are those of functionals that match molecular beams, one of them RPBE), the mean absolute error was 0.41 eV (46% of the mean size) in rev-vdW-DF2, 0.50 (55%) in r²SCAN+rVV10, 0.35 (39%) in optB88-vdW and 0.16 (18%) in RPBE. On average rev-vdW-DF2 put the 7 from the gas 0.56 eV (77%) too low, the 5 splittings on the surface 0.29 eV (31%) too low and the 3 recombinations 0.28 eV (22%) too high. In rev-vdW-DF2, 29 differences between them of over 0.2 eV (0.87 on average) were 58% off, and 86% had the right sign. So rev-vdW-DF2 missed our pass mark (0.2 eV and 25%, with differences under 50% off and 85% right in sign). RPBE met it. Trends between faces are barely tested. No measured case had a halogen, a precursor or a large ligand, or was on Mo or a silicide.", "That check is of clean faces. Among spectators only two values were checked, water's binding among O on Ru and CO's barrier to burning among O on Rh (with 0.44 of a layer, against the measured 0.5), and the mean absolute error was 0.18 eV (20% of the mean size) in rev-vdW-DF2, 0.33 (37%) in r²SCAN+rVV10, 0.18 (21%) in optB88-vdW and 0.27 (30%) in RPBE. These are too few for a pass.", "A lower arrangement may exist. A fragment that is no step's reactant has seldom had such a start.", "Of 161 random states and tops on covered faces, a search twice as long from another seed found one lower by over 0.1 eV for 29 (18%), by 1.12 eV at most, and only a higher one for 25. It found one for 1 of the 2 that had none.", "In 14 random cases with no spin in the narrower cells, VASP's r²SCAN+rVV10 gave the saddles' heights over their two ends within 0.008 eV of this program's on average (1.0% of their mean size), and 0.04 eV at worst."], "outcome": "The top is a saddle that was converged on DFT's forces, with a negative curvature along its mode. DFT relaxations from its two sides gave the structures before and after it. Those could stop at 0.05 eV/Å, so either may be a shelf and no true minimum.", "top_above_the_reactants_eV": {"covered": {"rev-vdW-DF2": 2.29, "r²SCAN+rVV10": 2.3, "optB88-vdW": 2.18, "RPBE": 2.95, "range": "0.77 eV, 32% of their mean size (0.12 eV without RPBE)"}, "clean": {"rev-vdW-DF2": 0.5, "r²SCAN+rVV10": 0.59, "optB88-vdW": 0.5, "RPBE": 0.69}}, "top_above_the_free_molecule_eV": {"covered": {"rev-vdW-DF2": 1.93, "r²SCAN+rVV10": 1.87, "optB88-vdW": 1.68, "RPBE": 3.05, "range": "1.37 eV, 64% of their mean size (0.25 eV without RPBE)", "signs": "agree"}, "clean": {"rev-vdW-DF2": 0.22, "r²SCAN+rVV10": 0.28, "optB88-vdW": 0.14, "RPBE": 0.82}}, "top_above_the_products_eV": {"covered": {"rev-vdW-DF2": 1.94, "r²SCAN+rVV10": 1.91, "optB88-vdW": 1.91, "RPBE": 2.07, "range": "0.16 eV, 8% of their mean size (0.03 eV without RPBE)"}, "clean": {"rev-vdW-DF2": 1.78, "r²SCAN+rVV10": 1.95, "optB88-vdW": 1.77, "RPBE": 1.92}}, "reaction_energy_eV": {"covered": {"rev-vdW-DF2": 0.35, "r²SCAN+rVV10": 0.38, "optB88-vdW": 0.27, "RPBE": 0.88, "range": "0.61 eV, 130% of their mean size (0.11 eV without RPBE)", "signs": "agree"}, "clean": {"rev-vdW-DF2": -1.28, "r²SCAN+rVV10": -1.36, "optB88-vdW": -1.27, "RPBE": -1.23}}, "rise_of_the_top_from_the_clean_face_eV": {"rev-vdW-DF2": 1.7, "r²SCAN+rVV10": 1.59, "optB88-vdW": 1.54, "RPBE": 2.24, "range": "0.70 eV, 40% of their mean size (0.16 eV without RPBE)", "signs": "agree"}, "rates": {"about": "By transition-state theory, at kT/h over the highest in free energy of the top and the two sides, with no tunnelling, diffusion or count of equivalent paths. Where two fragments meet, a constant is per site, and is to be multiplied by both coverages. The adsorbate's atoms vibrate harmonically on a rigid slab, with imaginary modes and those under 50 cm⁻¹ raised to that, which understates the entropy of what is loosely bound. They leave out the layer's own vibrations and the entropy of its arrangements.", "°C": [200, 300, 400], "forward": {"rev-vdW-DF2_zero_point_change_to_the_top_eV": -0.03, "rev-vdW-DF2_prefactor_over_the_top_at_300_°C_per_s": "5.6e+11", "log10_rate_constant_per_s": {"rev-vdW-DF2": [-12.4, -8.2, -5.2], "r²SCAN+rVV10": [-12.5, -8.2, -5.2], "optB88-vdW": [-11.2, -7.2, -4.4], "RPBE": [-19.4, -13.9, -10.1], "range": [8.2, 6.7, 5.7], "range_without_RPBE": [1.3, 1.0, 0.8]}}, "backward": {"rev-vdW-DF2_zero_point_change_to_the_top_eV": -0.02, "rev-vdW-DF2_prefactor_over_the_top_at_300_°C_per_s": "5.3e+12", "log10_rate_constant_per_s": {"rev-vdW-DF2": [-7.8, -4.2, -1.7], "r²SCAN+rVV10": [-7.5, -3.9, -1.5], "optB88-vdW": [-7.5, -4.0, -1.5], "RPBE": [-9.1, -5.3, -2.6], "range": [1.6, 1.4, 1.1], "range_without_RPBE": [0.3, 0.3, 0.2]}}, "from_the_gas": {"about": "Of an ideal gas that is trapped at every collision, and then either leaves or takes this step, on 15 sites a nm². It assumes a free way to where the path begins, which may be a ready hole in the layer, so the real chance may be orders of magnitude lower.", "collisions_per_site_and_s_at_10_Pa": [7400.0, 6700.0, 6200.0], "log10_chance_per_collision_if_the_way_in_is_free": {"rev-vdW-DF2": [-24.7, -21.0, -18.3], "r²SCAN+rVV10": [-24.2, -20.5, -17.9], "optB88-vdW": [-22.1, -18.8, -16.4], "RPBE": [-36.7, -30.9, -26.7], "range": [14.6, 12.1, 10.3], "range_without_RPBE": [2.6, 2.2, 1.9]}}}, "in_rev-vdW-DF2": {"apart": {"SiClF3*": "it lies clear of the slab", "Cl*": "Cl to 1 Si and 1 W", "SiF3*": "Si to 1 Si"}, "along_the_path": {"before": {"eV_against_the_top_on_the_structures_mesh": -1.0, "parting_Si2–Cl5_Å": 2.01, "bonded": "it lies clear of the slab"}, "top": {"eV_against_the_top_on_the_structures_mesh": 0.0, "parting_Si2–Cl5_Å": 2.25, "bonded": "Si to 1 Si; Cl to 1 Si"}, "after": {"eV_against_the_top_on_the_structures_mesh": -1.0, "parting_Si2–Cl5_Å": 3.38, "bonded": "Si to 1 Si; Cl to 1 Si"}}, "at_the_top": {"bonds_to_the_slab_Å": {"Si2–Si(s)": [2.56], "Cl5–Si(s)": [2.54]}, "own_bonds_Å": {"F1–Si2": 1.61, "Si2–F3": 1.6, "Si2–F4": 1.61, "Si2–Cl5": 2.25}, "bader_charge_e": -0.26, "bader_charges_e": {"F1": -0.85, "Si2": 2.89, "F3": -0.83, "F4": -0.84, "Cl5": -0.63}, "work_function_eV": {"the_layer_alone": 6.41, "with_it": 6.55}, "wavenumbers_cm-1": "94i 29 42 55 106 120 170 202 260 296 351 411 745 854 883", "to_the_nearest_spectators_Å": ["Cl5–F(l) 2.88", "Cl5–F(l) 3.13", "F1–F(l) 3.20"], "structure_Å": "F1 0.00 0.00 1.41; Si2 0.58 -1.48 1.65; F3 0.98 -1.39 3.20; F4 -0.55 -2.63 1.77; Cl5 2.77 -1.79 1.22; Si(s) 0.30 -1.89 -0.86; Si(s) 3.61 -1.18 -1.10; F(l) 4.68 -0.22 -0.25; F(l) 3.87 -4.33 -0.24; F(l) 0.21 3.16 1.01"}}, "notes": ["In RPBE the reactant lies above the free molecule at this structure, so barriers and rates from that state mean little there."], "doubts": ["Some of these results are doubtful; see the notes after them."], "notes_on_the_results": {"doubts": ["SiClF3*, with the layer, moves an atom of the slab by about 1.45 Å, so it doesn't simply lie on the face as that was cut.", "Cl*, with the layer, moves an atom of the slab by about 1.76 Å, so it doesn't simply lie on the face as that was cut.", "SiF3*, with the layer, moves an atom of the slab by about 1.5 Å, so it doesn't simply lie on the face as that was cut.", "In rev-vdW-DF2 1 of 4 starts of SiF3* didn't stay as they were. The lowest of those moved an atom of the surface by 2.2 Å, 0.00 eV below the given state.", "The top, with the layer, moves an atom of the slab by about 1.41 Å, so it doesn't simply lie on the face as that was cut."]}, "run_times": ["a search for a fragment's layers with the learned potential PET-MAD (113 atoms): 4,293 s on 16 vCPUs (AMD EPYC).", "anneals by molecular dynamics, and relaxations with a learned potential, and not DFT (96 atoms): 97 s on one shared H100.", "relaxations with a learned potential, and not DFT (96 atoms): 3 s on one shared H100.", "rev-vdW-DF2 relaxation of a slab in our DFT code, 5 runs (96 atoms): 52 to 223 s each on 16 vCPUs (AMD EPYC, Intel Xeon).", "rev-vdW-DF2 single point on a slab in our DFT code, with a search for lower electronic states, 4 runs (96 to 101 atoms): 21 to 368 s each on 16 vCPUs (AMD EPYC, Intel Xeon).", "a search for a fragment's poses with the learned potential PET-MAD (89 atoms): 953 s on 16 vCPUs (AMD EPYC).", "a search for a step's saddles with the learned potential PET-MAD, 2 runs (89 to 101 atoms): 2,115 to 3,367 s each on 16 vCPUs (AMD EPYC, Intel Xeon).", "a search for a fragment's poses among spectators with the learned potential PET-MAD (101 atoms): 1,338 s on 16 vCPUs (AMD EPYC).", "rev-vdW-DF2 search for a saddle and its ends in our DFT code, with the learned potential PET-MAD choosing the steps (101 atoms): 3,476 s on 16 vCPUs (Intel Xeon).", "r²SCAN+rVV10 single point on a slab in our DFT code, with a search for lower electronic states, 2 runs (96 to 101 atoms): 178 to 197 s each on 16 vCPUs (AMD EPYC, Intel Xeon).", "optB88-vdW single point on a slab in our DFT code, with a search for lower electronic states, 2 runs (96 to 101 atoms): 41 to 50 s each on 16 vCPUs (AMD EPYC).", "RPBE single point on a slab in our DFT code, with a search for lower electronic states, 2 runs (96 to 101 atoms): 46 to 61 s each on 16 vCPUs (Intel Xeon).", "rev-vdW-DF2 force constants of an adsorbate by finite differences in our DFT code (101 atoms): 998 s on 16 vCPUs (Intel Xeon)."]}